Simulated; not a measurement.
{"formula": "PaPdP2", "space_group": "I4/mmm", "property": "optical response and colour of a metal", "method": {"name": "r²SCAN", "program": "dft", "known_error": "In our tests on 21 metals, its reflectance near 633 nm missed the measured one by 4 percentage points in the median, but by 19 to 28 in copper, TiN and AuAl₂, and in an earlier test by 38 in VN."}, "notes": ["The spectrum is that of independent particles, without local fields or spin–orbit coupling. The free electrons' damping isn't calculated, but taken as 0.1 eV. The transitions between bands are smeared by 0.1 eV, and their lifetimes, which would smooth peaks and dips, are left out.", "A reflectance is a flat surface's at normal incidence, and the colour is that of its mirror reflection in daylight. They and ε are means over polarisations. The film is free-standing and has that mean ε, and the sunlight is AM1.5G. The sphere is far smaller than the wavelength, and a value for a range is a mean over photon energy.", "Correlation, which makes the electrons of a narrow f band heavier, is left out, so the real plasma energies are probably lower. r²SCAN misplaces the f levels of Pa, so the transitions from or to them are unreliable.", "The lowest plasmon is taken as the first energy at which ε₁ rises through zero with an ε₂ under 2, or under 5 if that zero is sharp. The strongest peak of energy loss can lie far higher. Over 8 eV ε₁ often grazes zero, so the plasmon can be many eV wide, and another zero could have counted. Its energy hasn't been tested against measurement.", "The remaining notes are on the crystal's structure and ground state.", "Few compounds of Pa have been made, so a missing competing phase is likelier than usual.", "DFT can miss strong correlation in the 5f bands of protactinium, so the real states at the Fermi level may be quite different."], "structure": {"cell": {"a": 3.9, "c": 18.463}, "sites": [["Pa", "4e", 0, 0, 0.1115], ["Pd", "4d", 0, 0.5, 0.25], ["P", "4c", 0, 0.5, 0], ["P", "4e", 0, 0, 0.3403]], "relaxed_in": "r²SCAN", "starting_structure": "a calculated one from the Alexandria database"}, "values": {"unscreened_plasma_energy_of_free_electrons_eV": 2.79, "least_unscreened_plasma_energy_over_polarisations_eV": 0.99, "polarisation_of_plasmon_and_onset": "across c", "lowest_plasmon_eV": 17.47, "interband_onset_eV": null, "reflectance_percent": {"450 nm": 51, "550 nm": 50, "633 nm": 55, "650 nm": 55}, "permittivity_at_633_nm": {"ε1": 4.0, "ε2": 26}, "interband_ε2": {"0.5 eV": 22, "0.75 eV": 21, "1 eV": 28, "1.25 eV": 37, "1.5 eV": 30, "2 eV": 25, "3 eV": 14, "5 eV": 11}, "colour_CIELAB": {"L*": 77, "a*": 3, "b*": 1, "C*": 3}, "sunlight_absorbed_by_an_opaque_piece_percent": 46, "daylight_through_a_10_nm_film_percent": 22, "width_of_hyperbolic_range_eV": 0.12, "absorption_of_a_small_sphere_in_water_um2_per_um3": {"400 to 700 nm": 13, "700 to 1350 nm": 3.8}, "mean_interband_ε2_from_800_to_2500_nm": 29}, "ground_state": {"method": "r²SCAN", "program": "dft", "energy_above_hull_meV_per_atom": 0, "magnetic_order": "none"}, "notes_on_the_results": {"notes": ["The free electrons' plasma energy is 2.79 eV (3.3 across c and 1.0 along c). The plasmon is given for light polarised across c, where the crystal conducts best. That polarisation's ε₁ first rises through zero at 0.69 eV, but with an ε₂ of 23 that is too damped to count as a plasmon. The lowest zero that is sharp, or has little loss, is the plasmon at 17.47 eV.", "Up to 8 eV, the mean ε₂ of the transitions between bands has a local peak of 37 at 1.2 eV. For light polarised across c, the ε₂ of the transitions between bands is already over 1 at 0.3 eV, the lowest energy that is looked at, so no onset is given. A clear window, in which it stays under 1 just above the plasmon, is looked for only where the plasmon lies under 5 eV.", "At 633 nm, depending on the polarisation, it reflects 54% across c and 57% along c, a contrast of 3 points.", "The absorption of a small sphere of it in water has no strong, clear peak between 0.5 and 5 eV, but rises to 48 μm² per μm³ by 5 eV. The sphere's plasmon needs ε₁ near −3.5 and a small ε₂.", "From 0.34 eV to 0.46 eV the crystal is hyperbolic: ε₁ is negative for one polarisation and positive for another, and in both larger in size than ε₂. The loss matters least at 0.40 eV, where ε is −60 + 52i across c and 38 + 26i along c. Its lower end is set by the negative ε₁, and just beyond it ε is −88 + 90i across c. Its upper end is set by the negative ε₁, and just beyond it ε is −33 + 34i across c."]}, "run_times": {"this_property": ["r²SCAN single point with independent-particle optics (8 atoms, 512 k-points, 118 bands, k·p interpolation between the k-points): 3.0 min on 4 vCPUs (Intel Xeon)."]}}